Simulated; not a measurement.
{"film": "amorphous In–Ga–Zn oxide (In:Ga:Zn = 2:3:1)", "defect": "an oxygen vacancy", "method": "Plane-wave PAW DFT in VASP 6.6.1, with the potentials In_d, Ga_d_GW, Zn, O and H, at 450 eV, in a periodic amorphous cell of about 72 metal atoms, made self-consistent at the one k-point (¼, ¼, ¼). Each run begins with a rough one in PBEsol, which in a charged cell gives a BRMIX warning, as it starts from neutral atoms. Every run is a single point at a structure that r²SCAN relaxed in our DFT code, in a cell that a learned potential had quenched. A defect's structure is a minimum from a search about one site. It needn't be the lowest there, nor its charge the stable one. The cell has one defect for about 100 O, and a uniform background cancels any charge. Its O are matched to the perfect film's by the least movement, which also names any vacant site, and a distance from the defect is from the nearest of that site and its H. r²SCAN and LAK are meta-GGAs, and HSE06 is a screened hybrid. A quadrupole coupling, as NMR sees it, is C_Q = eQV_zz/h, where V_zz is the largest principal value in size of the electric field gradient at the nucleus, with the atoms at rest and no spin. η is that tensor's asymmetry, from 0 to 1, and near 1 the sign of C_Q means little. Q is 2.85783 for ²H, −25.58 for ¹⁷O, 772 for ¹¹⁵In, 107 for ⁷¹Ga and 122 for ⁶⁷Zn, in mb (Pyykkö, Mol. Phys. 116, 1328, 2018), the last good to 8%. The cores are frozen, so their polarisation is left out. The atoms described are any H, any hydroxyl's O, the nearest metal to any H on metal and, where electrons are trapped, the nearby metal or pair of metals whose spheres gain most s electrons in r²SCAN. Beside an H, those must also match the metals that hold the electrons in our DFT code. If that leaves no O or no metal, the most changed one is added, which is that within 4 Å whose 1s level the defect moves most, up or down. In, Ga and Zn count as bonded to O within 2.65, 2.35 and 2.5 Å, and to H within 2.45, 2.2 and 2.25, and H to O within 1.3.", "film's_making": "The film is modelled by 8 cubic, periodic and stoichiometric cells of 174 atoms, with no surface and no hydrogen of their own. A learned potential cooled each from a melt, at 10 K/ps from 1,900 to 700 K, at no pressure. r²SCAN relaxed the cells to zero pressure, though a cube keeps a shear stress of about 1 GPa, and aged them: it put a vacancy (neutral, and +2) or a proton at each O, or a hydride beside each metal atom, relaxed, undid that and relaxed again, and kept any form that was over 0.04 eV lower with no O–O or metal–metal bond. A wider search can still find lower ones. A sputtered or ALD film isn't made so, and its structure may differ.", "known_errors": "Against PySCF's r²SCAN with all electrons in 11 small molecules, the gradients at In, Ga and Zn were on average 10 to 12% too small with the usual potentials, and 2 to 4% with semicore ones, which free the next s and p shells. With either they were about 4% too small at O, and 3% too large at H. In four cells of amorphous InGaZnO₄, semicore potentials raised In's by 10%, Ga's by 9% and Zn's by 4%. No value here is corrected for that. In five defects' cells with the usual potentials, a cutoff of 600 eV or four k-points moved an element's in r²SCAN by under 1% on average. No larger cell was tried, and no second code has repeated a film.", "lab_check": "Against seven measured couplings of Zn, Ga and O in crystalline oxides and hydroxides, r²SCAN's median miss was 20%, which misses our bar of 15%, LAK's 20% and HSE06's 18%. r²SCAN's were 20 to 26% too small at three Ga, 43% at the one Zn, and up to 17% too large at three O. With semicore potentials, which we tried afterwards, its median miss was 18%. We found none at In or H, or in a film.", "series": "Quadrupole couplings: oxygen vacancies in amorphous In–Ga–Zn oxide (In:Ga:Zn = 2:3:1)", "cell": {"name": "cell 7, site 98", "atoms_with_no_defect": "In24 Ga36 Zn12 O102", "side_Å": 12.98, "film's_density_g/cm³": 5.81}, "charge": "0", "metals_about_the_vacant_site_in_the_perfect_film": "Ga2Zn", "atoms_within_4_Å_of_the_defect_or_described_below,_by_their_numbers_in_this_cell,_xyz_in_Å": "the vacant site: 0.00 0.00 0.00; Ga 50: 1.00 -0.53 1.00; Zn 62: -1.42 0.47 0.95; In 22: 0.05 1.99 -1.47; O 104: 1.19 0.49 -2.30; O 110: -1.51 0.60 -2.28; O 77: -1.26 2.52 0.07; O 113: 2.65 -1.01 0.18; O 87: 1.80 1.05 2.02; Ga 28: -1.51 -1.26 -2.23; O 90: 0.89 -2.11 2.03; Zn 64: 2.78 -0.39 -1.57; O 108: -2.61 -1.77 -0.84; O 103: -0.08 -2.42 -2.29; O 154: -1.64 -1.50 2.56; O 111: -1.62 1.43 2.70; O 96: -3.42 0.73 0.36; O 157: 1.74 3.06 -0.51; Ga 48: 2.57 2.38 1.02; In 2: -0.86 -3.31 2.05", "about_this_form": ["The perfect film here is a lower form of the cell, to which the search for this defect led."], "nuclei": [{"nucleus": "¹⁷O of atom 104", "is": "the most changed O within 4 Å", "neighbours_(and_how_many_O_each_metal_has)": "Zn at 1.96 Å (4 O), In at 2.06 Å (5 O), In at 2.10 Å (5 O)", "from_the_defect_Å": 2.63, "in_the_perfect_film": "Ga at 1.98 Å (5 O), Zn at 2.04 Å (4 O), In at 2.11 Å (5 O), Ga at 2.21 Å (5 O)", "moved_from_there_Å": 0.96, "in_the_perfect_film_in_r²SCAN": {"C_Q_MHz": 1.69, "η": 0.8}, "C_Q_MHz": {"r²SCAN": 4.45, "LAK": 4.2, "HSE06": 4.65}, "η": {"r²SCAN": 0.75, "LAK": 0.74, "HSE06": 0.75}}, {"nucleus": "⁷¹Ga of atom 50", "is": "a metal with a share of the trapped electrons", "neighbours": "O at 1.89, 1.91 and 2.04 Å; nearest metal Zn at 2.62 Å", "from_the_defect_Å": 1.51, "in_the_perfect_film": "O at 1.82, 1.83, 1.87 and 1.91 Å; nearest metal Zn at 3.16 Å", "moved_from_there_Å": 0.41, "s_electrons_gained_in_r²SCAN": 0.13, "in_the_perfect_film_in_r²SCAN": {"C_Q_MHz": 14.0, "η": 0.03}, "C_Q_MHz": {"r²SCAN": -24.6, "LAK": -26.0, "HSE06": -26.0}, "η": {"r²SCAN": 0.94, "LAK": 0.89, "HSE06": 0.92}}], "other_atoms_within_4_Å": {"columns": "the atom (and its neighbours), its distance from the defect in Å, C_Q in MHz in the perfect film in r²SCAN, the same here in r²SCAN, LAK and HSE06, and η here in r²SCAN", "rows": ["Zn 62 (3 O, was 4 O) 1.77 20.7 -15.5 -16.8 -16.9 0.92", "In 22 (5 O) 2.47 211 -309 -307 -328 0.90", "O 110 (In2Ga) 2.79 6.66 6.32 5.92 6.57 0.74", "O 77 (In2Zn2) 2.82 3.84 4.63 4.38 4.79 0.35", "O 113 (InGaZn) 2.85 5.72 5.82 5.38 6.04 0.42", "O 87 (InGa2) 2.90 5.97 5.79 5.44 6.06 0.37", "Ga 28 (4 O, was 5 O) 2.97 -18.8 20.0 20.2 20.8 0.70", "O 90 (InGa2) 3.06 6.08 6.06 5.73 6.23 0.47", "Zn 64 (4 O) 3.22 -24.9 -29.4 -29.7 -30.9 0.68", "O 108 (InGa2) 3.26 4.84 4.12 3.85 4.30 0.71", "O 103 (Ga2Zn) 3.33 5.04 5.68 5.34 5.84 0.30", "O 154 (InGaZn) 3.39 2.00 1.77 1.71 1.87 0.28", "O 111 (InGaZn) 3.46 -3.23 -3.12 -2.98 -3.23 0.93", "O 96 (Ga2Zn) 3.51 5.93 6.08 5.80 6.22 0.53", "O 157 (In3Ga) 3.56 4.36 -2.80 -2.71 -2.88 0.95", "Ga 48 (4 O) 3.65 7.9 -11.3 -11.4 -12.0 0.56", "In 2 (5 O) 3.99 -380 -355 -352 -374 0.89"]}, "run_times": ["r²SCAN ground state, with core levels and field gradients, in VASP, 2 runs (173 to 174 atoms): 681 to 788 s each on 16 vCPUs (AMD EPYC, Intel Xeon).", "LAK ground state, with core levels and field gradients, in VASP (173 atoms): 1,065 s on 16 vCPUs (AMD EPYC).", "HSE06 ground state, with core levels and field gradients, in VASP (173 atoms): 3,768 s on 16 vCPUs (AMD EPYC)."]}